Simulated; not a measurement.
{"formula": "Mn4Co3Pt", "space_group": "Pmmm", "property": "optical response and colour of a metal", "method": {"name": "r²SCAN", "program": "dft", "known_error": "In our tests on 21 metals, its reflectance near 633 nm missed the measured one by 4 percentage points in the median, but by 19 to 28 in copper, TiN and AuAl₂, and in an earlier test by 38 in VN."}, "notes": ["The spectrum is that of independent particles, without local fields or spin–orbit coupling. The free electrons' damping isn't calculated, but taken as 0.1 eV. The transitions between bands are smeared by 0.1 eV, and their lifetimes, which would smooth peaks and dips, are left out.", "A reflectance is a flat surface's at normal incidence, and the colour is that of its mirror reflection in daylight. They and ε are means over polarisations. The film is free-standing and has that mean ε, and the sunlight is AM1.5G. The sphere is far smaller than the wavelength, and a value for a range is a mean over photon energy. The dip is the lowest clear local minimum from 390 to 750 nm, and its place is only rough.", "These are the figures of the magnetic order that is given, and can change much with that order. The plasma energy and colour can be far off if the moments are false.", "The lowest plasmon is taken as the first energy at which ε₁ rises through zero with an ε₂ under 2, or under 5 if that zero is sharp. The strongest peak of energy loss can lie far higher. Over 8 eV ε₁ often grazes zero, so the plasmon can be many eV wide, and another zero could have counted. Its energy hasn't been tested against measurement.", "The remaining notes are on the crystal's structure and ground state.", "r²SCAN puts the magnetic metals Cr, Fe and Co too low in energy beside many of their compounds, so one that has been made can seem unstable, most of all where that element is among its competing phases.", "r²SCAN can give a metal moments that are too large, or that the real one lacks, and can choose the wrong order.", "r²SCAN's large moments on Mn made several metals' volumes over 5% too large in our tests."], "values": {"unscreened_plasma_energy_of_free_electrons_eV": 4.57, "least_unscreened_plasma_energy_over_polarisations_eV": 4.43, "polarisation_of_plasmon_and_onset": "none, as they are those of the mean ε", "lowest_plasmon_eV": 14.14, "interband_onset_eV": null, "reflectance_percent": {"450 nm": 53, "550 nm": 48, "633 nm": 44, "650 nm": 43}, "permittivity_at_633_nm": {"ε1": 9.0, "ε2": 15}, "dip_in_reflectance": {"wavelength_nm": 670, "reflectance_percent": 43}, "interband_ε2": {"0.5 eV": 47, "0.75 eV": 25, "1 eV": 19, "1.25 eV": 17, "1.5 eV": 13, "2 eV": 15, "3 eV": 22, "5 eV": 7.1}, "colour_CIELAB": {"L*": 75, "a*": -1, "b*": -6, "C*": 6}, "sunlight_absorbed_by_an_opaque_piece_percent": 44, "daylight_through_a_10_nm_film_percent": 23, "width_of_hyperbolic_range_eV": 0.0, "absorption_of_a_small_sphere_in_water_um2_per_um3": {"400 to 700 nm": 10, "700 to 1350 nm": 7.9}, "mean_interband_ε2_from_800_to_2500_nm": 22}, "structure": {"cell": {"a": 2.916, "b": 4.15, "c": 8.231}, "sites": [["Mn", "1a", 0, 0, 0], ["Mn", "1c", 0, 0, 0.5], ["Mn", "2r", 0, 0.5, 0.2345], ["Co", "1f", 0.5, 0.5, 0], ["Co", "2s", 0.5, 0, 0.2473], ["Pt", "1h", 0.5, 0.5, 0.5]], "relaxed_in": "r²SCAN", "starting_structure": "a calculated one from the Alexandria database"}, "ground_state": {"method": "r²SCAN", "program": "dft", "energy_above_hull_meV_per_atom": 85, "magnetic_order": "ferromagnetic"}, "notes_on_the_results": {"notes": ["The free electrons' plasma energy is 4.57 eV (4.7 along a, 4.4 along b and 4.5 along c). The mean ε₁ first rises through zero at 1.53 eV, but with an ε₂ of 14 that is too damped to count as a plasmon. The lowest zero that is sharp, or has little loss, is the plasmon at 14.14 eV.", "Up to 8 eV, the mean ε₂ of the transitions between bands has a local peak of 23 at 2.8 eV. It is already over 1 at 0.3 eV, the lowest energy that is looked at, so no onset is given. A clear window, in which it stays under 1 just above the plasmon, is looked for only where the plasmon lies under 5 eV.", "Between 0.5 and 5 eV, a small sphere of it in water absorbs with its most prominent peak at 1.52 eV, where its cross-section for each volume is 10 μm² per μm³ and ε is 2.9 + 12i for the polarisation that absorbs most. By 5 eV that cross-section has risen further, to 74. The sphere's plasmon needs ε₁ near −3.5 and a small ε₂.", "From 1.42 eV to 1.77 eV, ε₁ is negative for one polarisation and positive for another, and that is the widest of several such stretches. But to count as hyperbolic it has to be larger in size than ε₂ in both, and no such range is 0.05 eV wide. Within that stretch it comes nearest at 1.55 eV, where ε is −5.5 + 17i along a, 3.7 + 12i along b and 3.7 + 12i along c."]}, "run_times": {"this_property": ["r²SCAN single point with independent-particle optics (8 atoms, 864 k-points, 432-point k-mesh for the optics, 149 bands, k·p interpolation between the k-points, spin-polarised): 83 s on 16 vCPUs (AMD EPYC)."]}}